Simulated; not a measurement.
{"series": "Core levels of the products of the adsorption of SiH2I2 on monoclinic ZrO₂(-111)", "what_changes": "how the surface is ended", "about": "These values are gathered from the members' own records, and the series may have further members that aren't given here. A pair of members is compared in the methods that have both. The methods disagree on it if two put it in opposite orders, each by more than any stated margin, and it's otherwise too close to tell if one is within that margin. Signs are counted likewise. A percentage is null where the mean size is within the margin. Agreement between methods doesn't show that they're right.", "quantities": [{"quantity": "Si 2p3/2 binding energy from the clean face's vacuum level, in eV", "methods_and_checks": ["Plane-wave PAW DFT in VASP 6.6.1, as the difference of total energies with and without a core hole, corrected on a surface for the hole's periodic images. Each functional takes the same structure, which r²SCAN+rVV10 in our DFT code relaxed, mostly from a learned potential's proposal. Each element's binding energies are tied to one measured line, so the functionals' agreement on their size shows little, and it's their changes between members that test them. The runs have a frozen core, and on our test molecules r²SCAN's 2p shifts of Al, Si, P and S were on average 6 to 7% larger than all-electron PySCF's, by up to 0.6 eV, and some metals' were off by as large a share or more. A small shift whose initial- and final-state parts nearly cancel can be off by a larger one. A member with unlike atoms of an element gives the sort that its note names. Unless the quantity names an element, that atom can be of another element from one member to the next, as the one that binds comes first. Outside metals each face has its own zero, its vacuum level, so a change of binding energy between faces includes that of their potentials, and spectra wouldn't show it as it stands. Members can differ in their site and coverage, and their own records have the known errors."], "members": [{"member": "bare monoclinic ZrO₂(-111)", "note": "2p3/2 of Si in H2ISi, bonded to 2 H and I, and to O of the surface; its sort is unchecked against measurements", "r²SCAN": 106.87, "HSE06": 106.97, "PBEsol": 106.78}, {"member": "hydroxylated monoclinic ZrO₂(-111), with 4.5 bridging OH per nm²", "note": "2p3/2 of Si in SiH2, bonded to 2 H, and to 2 O and Zr of the surface; its sort is unchecked against measurements", "r²SCAN": 106.51, "HSE06": 106.6, "PBEsol": 106.36}], "agreement": {"margin": 0.1, "all methods": {"on_each_member's_sign": {"agree": 2, "disagree": 0}, "on_each_pair's_order": {"agree": 1, "disagree": 0}}, "HSE06 against r²SCAN": {"on_each_member's_sign": {"agree": 2, "disagree": 0}, "on_each_pair's_order": {"agree": 1, "disagree": 0}, "mean_difference": 0.095, "mean_absolute_difference_as_percent_of_the_mean_size": 0.1, "mean_absolute_difference_in_changes_between_members_as_percent_of_their_mean_size": 2.8}, "PBEsol against r²SCAN": {"on_each_member's_sign": {"agree": 2, "disagree": 0}, "on_each_pair's_order": {"agree": 1, "disagree": 0}, "mean_difference": -0.12, "mean_absolute_difference_as_percent_of_the_mean_size": 0.1, "mean_absolute_difference_in_changes_between_members_as_percent_of_their_mean_size": 16.7}}}, {"quantity": "shift from free SiH2I2's Si bonded to 2 H and 2 I, in eV", "methods_and_checks": ["Plane-wave PAW DFT in VASP 6.6.1, as the difference of total energies with and without a core hole, corrected on a surface for the hole's periodic images. Each functional takes the same structure, which r²SCAN+rVV10 in our DFT code relaxed, mostly from a learned potential's proposal. Each element's binding energies are tied to one measured line, so the functionals' agreement on their size shows little, and it's their changes between members that test them. The runs have a frozen core, and on our test molecules r²SCAN's 2p shifts of Al, Si, P and S were on average 6 to 7% larger than all-electron PySCF's, by up to 0.6 eV, and some metals' were off by as large a share or more. A small shift whose initial- and final-state parts nearly cancel can be off by a larger one. A member with unlike atoms of an element gives the sort that its note names. Unless the quantity names an element, that atom can be of another element from one member to the next, as the one that binds comes first. Outside metals each face has its own zero, its vacuum level, so a change of binding energy between faces includes that of their potentials, and spectra wouldn't show it as it stands. Members can differ in their site and coverage, and their own records have the known errors."], "members": [{"member": "bare monoclinic ZrO₂(-111)", "note": "2p3/2 of Si in H2ISi, bonded to 2 H and I, and to O of the surface; counted from free SiH2I2's Si bonded to 2 H and 2 I; its sort is unchecked against measurements", "r²SCAN": -1.15, "HSE06": -1.11, "PBEsol": -1.19}, {"member": "hydroxylated monoclinic ZrO₂(-111), with 4.5 bridging OH per nm²", "note": "2p3/2 of Si in SiH2, bonded to 2 H, and to 2 O and Zr of the surface; counted from free SiH2I2's Si bonded to 2 H and 2 I; its sort is unchecked against measurements", "r²SCAN": -1.52, "HSE06": -1.48, "PBEsol": -1.61}], "agreement": {"margin": 0.1, "all methods": {"on_each_member's_sign": {"agree": 2, "disagree": 0}, "on_each_pair's_order": {"agree": 1, "disagree": 0}}, "HSE06 against r²SCAN": {"on_each_member's_sign": {"agree": 2, "disagree": 0}, "on_each_pair's_order": {"agree": 1, "disagree": 0}, "mean_difference": 0.04, "mean_absolute_difference_as_percent_of_the_mean_size": 3.0, "mean_absolute_difference_in_changes_between_members_as_percent_of_their_mean_size": 0.0}, "PBEsol against r²SCAN": {"on_each_member's_sign": {"agree": 2, "disagree": 0}, "on_each_pair's_order": {"agree": 1, "disagree": 0}, "mean_difference": -0.065, "mean_absolute_difference_as_percent_of_the_mean_size": 4.9, "mean_absolute_difference_in_changes_between_members_as_percent_of_their_mean_size": 13.5}}}, {"quantity": "I 3d5/2 binding energy from the clean face's vacuum level, in eV", "methods_and_checks": ["Plane-wave PAW DFT in VASP 6.6.1, as the difference of total energies with and without a core hole, corrected on a surface for the hole's periodic images. Each functional takes the same structure, which r²SCAN+rVV10 in our DFT code relaxed, mostly from a learned potential's proposal. Each element's binding energies are tied to one measured line, so the functionals' agreement on their size shows little, and it's their changes between members that test them. The runs have a frozen core, and on our test molecules r²SCAN's 2p shifts of Al, Si, P and S were on average 6 to 7% larger than all-electron PySCF's, by up to 0.6 eV, and some metals' were off by as large a share or more. A small shift whose initial- and final-state parts nearly cancel can be off by a larger one. A member with unlike atoms of an element gives the sort that its note names. Unless the quantity names an element, that atom can be of another element from one member to the next, as the one that binds comes first. Outside metals each face has its own zero, its vacuum level, so a change of binding energy between faces includes that of their potentials, and spectra wouldn't show it as it stands. Members can differ in their site and coverage, and their own records have the known errors."], "members": [{"member": "bare monoclinic ZrO₂(-111)", "note": "3d5/2 of I, bonded to 2 Zr of the surface; its sort is unchecked against measurements", "r²SCAN": 623.97, "HSE06": 624.02, "PBEsol": 624.08}, {"member": "hydroxylated monoclinic ZrO₂(-111), with 4.5 bridging OH per nm²", "note": "3d5/2 of I, bonded to 2 Zr of the surface; its sort is unchecked against measurements", "r²SCAN": 623.47, "HSE06": 623.51, "PBEsol": 623.59}], "agreement": {"margin": 0.1, "all methods": {"on_each_member's_sign": {"agree": 2, "disagree": 0}, "on_each_pair's_order": {"agree": 1, "disagree": 0}}, "HSE06 against r²SCAN": {"on_each_member's_sign": {"agree": 2, "disagree": 0}, "on_each_pair's_order": {"agree": 1, "disagree": 0}, "mean_difference": 0.045, "mean_absolute_difference_as_percent_of_the_mean_size": 0.0, "mean_absolute_difference_in_changes_between_members_as_percent_of_their_mean_size": 2.0}, "PBEsol against r²SCAN": {"on_each_member's_sign": {"agree": 2, "disagree": 0}, "on_each_pair's_order": {"agree": 1, "disagree": 0}, "mean_difference": 0.115, "mean_absolute_difference_as_percent_of_the_mean_size": 0.0, "mean_absolute_difference_in_changes_between_members_as_percent_of_their_mean_size": 2.0}}}, {"quantity": "shift from free SiH2I2's I bonded to Si, in eV", "methods_and_checks": ["Plane-wave PAW DFT in VASP 6.6.1, as the difference of total energies with and without a core hole, corrected on a surface for the hole's periodic images. Each functional takes the same structure, which r²SCAN+rVV10 in our DFT code relaxed, mostly from a learned potential's proposal. Each element's binding energies are tied to one measured line, so the functionals' agreement on their size shows little, and it's their changes between members that test them. The runs have a frozen core, and on our test molecules r²SCAN's 2p shifts of Al, Si, P and S were on average 6 to 7% larger than all-electron PySCF's, by up to 0.6 eV, and some metals' were off by as large a share or more. A small shift whose initial- and final-state parts nearly cancel can be off by a larger one. A member with unlike atoms of an element gives the sort that its note names. Unless the quantity names an element, that atom can be of another element from one member to the next, as the one that binds comes first. Outside metals each face has its own zero, its vacuum level, so a change of binding energy between faces includes that of their potentials, and spectra wouldn't show it as it stands. Members can differ in their site and coverage, and their own records have the known errors."], "members": [{"member": "bare monoclinic ZrO₂(-111)", "note": "3d5/2 of I, bonded to 2 Zr of the surface; counted from free SiH2I2's I bonded to Si; its sort is unchecked against measurements", "r²SCAN": -2.67, "HSE06": -2.63, "PBEsol": -2.57}, {"member": "hydroxylated monoclinic ZrO₂(-111), with 4.5 bridging OH per nm²", "note": "3d5/2 of I, bonded to 2 Zr of the surface; counted from free SiH2I2's I bonded to Si; its sort is unchecked against measurements", "r²SCAN": -3.17, "HSE06": -3.13, "PBEsol": -3.05}], "agreement": {"margin": 0.1, "all methods": {"on_each_member's_sign": {"agree": 2, "disagree": 0}, "on_each_pair's_order": {"agree": 1, "disagree": 0}}, "HSE06 against r²SCAN": {"on_each_member's_sign": {"agree": 2, "disagree": 0}, "on_each_pair's_order": {"agree": 1, "disagree": 0}, "mean_difference": 0.04, "mean_absolute_difference_as_percent_of_the_mean_size": 1.4, "mean_absolute_difference_in_changes_between_members_as_percent_of_their_mean_size": 0.0}, "PBEsol against r²SCAN": {"on_each_member's_sign": {"agree": 2, "disagree": 0}, "on_each_pair's_order": {"agree": 1, "disagree": 0}, "mean_difference": 0.11, "mean_absolute_difference_as_percent_of_the_mean_size": 3.8, "mean_absolute_difference_in_changes_between_members_as_percent_of_their_mean_size": 4.0}}}, {"quantity": "shift from the substrate's own line, of a surface atom that the species has changed, in eV", "methods_and_checks": ["Plane-wave PAW DFT in VASP 6.6.1, as the difference of total energies with and without a core hole, corrected on a surface for the hole's periodic images. Each functional takes the same structure, which r²SCAN+rVV10 in our DFT code relaxed, mostly from a learned potential's proposal. Each element's binding energies are tied to one measured line, so the functionals' agreement on their size shows little, and it's their changes between members that test them. The runs have a frozen core, and on our test molecules r²SCAN's 2p shifts of Al, Si, P and S were on average 6 to 7% larger than all-electron PySCF's, by up to 0.6 eV, and some metals' were off by as large a share or more. A small shift whose initial- and final-state parts nearly cancel can be off by a larger one. A member with unlike atoms of an element gives the sort that its note names. Unless the quantity names an element, that atom can be of another element from one member to the next, as the one that binds comes first. Outside metals each face has its own zero, its vacuum level, so a change of binding energy between faces includes that of their potentials, and spectra wouldn't show it as it stands. Members can differ in their site and coverage, and their own records have the known errors."], "members": [{"member": "bare monoclinic ZrO₂(-111)", "note": "3d5/2 of surface Zr bonded to 6 O, and to I of the species; its sort is unchecked against measurements", "r²SCAN": -0.04, "HSE06": -0.05, "PBEsol": -0.05}, {"member": "hydroxylated monoclinic ZrO₂(-111), with 4.5 bridging OH per nm²", "note": "3d5/2 of surface Zr bonded to 7 O and H, and to Si of the species; its own record has a doubt; its sort is unchecked against measurements. Its energy was slow to settle, probably as electrons drifted into a level that the hole pulls down, so every functional's value may include some or all of that transfer.", "HSE06": 0.32, "PBEsol": 0.23}]}]}